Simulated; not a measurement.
{"formula": "Mg2In2Se5", "space_group": "P-3m1", "property": "point defect", "of": {"defect": "Se vacancy", "site": ["Se", "1a", 0, 0, 0]}, "method": {"name": "r²SCAN+rVV10 supercell at one k-point, searched from several starting structures in PBEsol, corrected for its size, and set against HSE06's band edges", "program": "VASP 6.6.1, with our DFT code for the band edges and the permittivity, and pydefect 0.10.1 for the correction", "known_error": "Seven anion vacancies' levels were 0.6 eV from measured ones on average; formation energies were 0.5 eV off for Schottky and Frenkel pairs, nearly all in halides, and a like calculation of neutral oxygen vacancies was 0.8 eV off."}, "caution": "Some of these results are doubtful; see the notes after them.", "structure": {"cell": {"a": 4.021, "c": 16.431}, "sites": [["Mg", "2d", "1/3", "2/3", 0.0957], ["In", "2d", "1/3", "2/3", 0.6714], ["Se", "1a", 0, 0, 0], ["Se", "2d", "1/3", "2/3", 0.404], ["Se", "2d", "1/3", "2/3", 0.8233]], "relaxed_in": "r²SCAN+rVV10", "starting_structure": "a calculated one, made by putting other elements into a structure from the Materials Project or the Crystallography Open Database and relaxing it with the learned potential PET-OMat"}, "values": {"host_band_gap_eV": 1.45, "stable_charges": [2, 1, 0], "further_charges_may_be_stable": true, "transition_levels": [{"charges": "+2/+1", "above_valence_band_eV": 1.39, "below_conduction_band_eV": 0.06, "kind": "shallow donor"}, {"charges": "+1/0", "above_valence_band_eV": 1.43, "below_conduction_band_eV": 0.01, "kind": "shallow donor"}], "formation_energy_with_fermi_level_at_valence_band_top_eV": {"+2": -1.08, "+1": 0.31, "0": 1.74}, "formation_energy_with_fermi_level_in_mid_gap_eV": 0.37, "growth_for_these_energies": {"favours_the_defect": "most", "chemical_potentials_from_elements_at_0_K_eV": {"Se": -0.86}, "in_equilibrium_with": ["the phases into which the crystal would decompose, in its place", "solid MgSe from the Materials Project", "solid MgIn₂Se₄ from the Materials Project", "solid InSe from the Materials Project"]}, "opposite_growth": {"chemical_potentials_from_elements_at_0_K_eV": {"Se": -0.07}, "in_equilibrium_with": ["the phases into which the crystal would decompose, in its place", "solid MgSe from the Materials Project", "solid MgSe₂ from the Materials Project"], "adds_to_formation_energy_eV": 0.8}}, "ground_state": {"method": "r²SCAN+rVV10", "program": "our DFT code", "energy_above_hull_meV_per_atom": 11, "magnetic_order": "none"}, "notes_on_the_results": {"notes": ["Charges from +2 to 0 were calculated, in a supercell of 63 atoms whose images lie 10.6 Å apart. There, at one mean-value k-point, away from Γ, VASP relaxed eight defect structures with PBEsol, and then, with r²SCAN+rVV10, the best at each charge that the defect held. A relaxation stops, often at its first step in the second functional, once it is predicted to gain under 4 meV more in the first or 8 meV in the second, and that gain is counted. One that runs out of steps may have up to 50 meV left. The size correction (after Kumagai and Oba) uses a static permittivity of 9.0 to 13.5 by axis. Of three sites it is on the one that is lowest at a charge of +2, by 0.56 and 1.85 eV in PBEsol. Its other charges were started only there, and on another site its levels may differ.", "Aligned by the mean electrostatic potential, HSE06's valence-band top lies 0.27 eV below r²SCAN+rVV10's, and its conduction-band bottom 0.13 eV above r²SCAN+rVV10's, whose gap is 1.05 eV with the supercell's settings. Unless it is said below, a deep level stays put while those edges move, so its depth changes by that edge's shift.", "The level (+2/+1) is shallow: no deeper state of its electron was found by a search that began in PBEsol, and a hydrogen-like model with a calculated band mass of 0.16 free-electron masses binds it by roughly 0.062 eV. The level (+1/0) is shallow: no deeper state of its electron was found by a search that began in PBEsol, and a hydrogen-like model with a calculated band mass of 0.16 free-electron masses binds it by roughly 0.015 eV.", "At a charge of +2, its 6 nearest Mg (at first 2.80 Å away) move about 0.35 Å outwards.", "These energies put the crystal 11 meV per atom above its competing phases of other formulas, which is within the functional's error, so it is taken as level with them, which narrows the chemical potentials' range or fixes them.", "No run was made at a negative charge, since the search stops where PBEsol shows no level of the defect's own for more electrons, so such a state isn't ruled out.", "A separate search, for the crystal's doping limits, found this defect lower, with a formation energy at the valence-band top of 2.81 eV at a charge of −1 and 4.25 eV at −2, though perhaps on another site. So a stable charge or a level may be missing or wrong here.", "With the Fermi level less than 0.54 eV above the valence-band top its energy is below zero, so it would form until it had pushed the Fermi level back.", "The remaining notes are on the crystal's structure and ground state.", "At its size, the gap in r²SCAN+rVV10 is typically 20 to 40% too narrow, by our tests, and can be under half the real one."]}, "run_times": {"this_property": ["Our DFT code, r²SCAN single point, 2 runs (9 atoms): 5 s (72 k-points) and 7 s (225 k-points) on 4 vCPUs.", "Our DFT code, r²SCAN single point with band energies, 2 runs (9 atoms, 72 k-points): 6 s (bands at 4 k-points) and 10 s (bands at 59 k-points) on 4 vCPUs.", "Our DFT code, HSE06 single point (9 atoms, 98 k-points): 62 s on 16 vCPUs (Intel Xeon).", "Our DFT code, r²SCAN single point with band energies (9 atoms, 98 k-points, bands at 4 k-points): 7 s on 4 vCPUs (Intel Xeon 6975P-C).", "Our DFT code, r²SCAN DFPT Γ-point phonons, permittivity and Born charges with their ground state (9 atoms, 144 k-points, 288-point k-mesh for the density and further k-points of its own for the field's response): 3.3 min on 4 vCPUs (AMD EPYC 9R45).", "pydefect, finite-size charge corrections, 9 runs: 2 to 4 s each on 4 vCPUs (AMD EPYC), summing to 23 s.", "Its runs, timed or not, include those on the perfect crystal, and any on an element, but not those behind its hull of competing phases."]}}